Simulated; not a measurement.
{"formula": "Cs3Bi2", "space_group": "C2/c", "property": "orbital make-up of the electronic states", "method": {"name": "r²SCAN+rVV10, with Löwdin's projections of the states", "program": "our DFT code", "known_error": "In our tests on 61 crystals, our DFT code and VASP agreed within 0.05 eV on a centre and 1 point on a share nine times in ten, but another choice of orbitals often changes a share by 10 to 60% of itself, and typically moves a centre by 0.1 eV, or by 0.3 for an early metal's d and 0.7 for a metal's p."}, "notes": ["Our DFT code projects the states on free atoms' orbitals, made orthogonal by Löwdin's method, and our own script averages over energy, so counts and shares are approximate.", "A shell's centre is the mean energy of the middle 80% of its filled states, over all its element's atoms, and its marks are the means around their 10% and 90% points. Its count includes its share of the bonds, so a formally empty shell has one too.", "Energies are from the Fermi level, and states are counted down to −17 eV. A shell may have gaps between its marks, so its centre is a mean and needn't be a level. Weight in a distant band can pull a mark far out, and the centre too.", "Densities of states are of both spins, and are converged to about 5%, except beside narrow peaks and in dips. Those at the Fermi level are averaged over about 0.1 eV, so beside a steep edge they take in its tail.", "The empty d shell of Cs isn't projected on, though those of Ca, Sr and Ba are. So the other atoms' figures take in part of that weight, and can read up to about a fifth higher than they would beside one of those three.", "The rest of the states lies in shells that aren't named, such as most elements' outer s, or in no orbital, as between the atoms. Most metals' empty p shells aren't projected on, so their neighbours' counts and shares take in part of that weight.", "These states are calculated without spin–orbit coupling, which would split Bi 6p and Cs 5p.", "The remaining notes are on the crystal's structure and ground state.", "r²SCAN+rVV10 can give a metal moments that are too large, or that the real one lacks, and can choose the wrong order."], "caution": "The crystal's structure or ground state is in some doubt; see the notes after the results.", "values": {"filled_shells": {"Cs 5p": {"electrons_per_atom": 6.0, "centre_eV": -9.9, "lower_mark_eV": -10.3, "upper_mark_eV": -9.6}, "Bi 6s": {"electrons_per_atom": 1.8, "centre_eV": -10.1, "lower_mark_eV": -11.4, "upper_mark_eV": -8.9}, "Bi 6p": {"electrons_per_atom": 4.1, "centre_eV": -1.34, "lower_mark_eV": -3.2, "upper_mark_eV": -0.3}}, "states_at_the_fermi_level_per_eV_per_atom": 0.59, "mean_states_per_eV_per_atom_in_ranges_from_the_fermi_level": {"−1.5 to 0 eV": 0.67, "−0.3 to 0 eV": 0.67, "0 to 0.3 eV": 0.61, "0 to 1.5 eV": 0.27}, "shares_at_the_fermi_level_percent": {"Bi 6p": 86, "the rest": 14}, "states_at_the_fermi_level_per_eV_per_atom_of_its_element": {"Bi 6s": 0.002, "Bi 6p": 1.27}}, "structure": {"cell": {"a": 10.02, "b": 10.197, "c": 10.182, "beta": 103.39}, "sites": [["Cs", "4e", 0, 0.1606, 0.25], ["Cs", "8f", 0.2155, 0.4503, 0.9889], ["Bi", "8f", 0.0963, 0.221, 0.6605]], "relaxed_in": "r²SCAN+rVV10", "starting_structure": "a measured one from the Crystallography Open Database"}, "ground_state": {"method": "r²SCAN+rVV10", "program": "our DFT code", "energy_above_hull_meV_per_atom": 22, "magnetic_order": "ferromagnetic", "kind_of_order_is_decided_in_this_method": false}, "notes_on_the_results": {"notes": ["Within 1.5 eV of the Fermi level the density of states, per eV and atom and averaged over about 0.1 eV, is highest (1.35) at the lower end of that range. Within 1.5 eV of the Fermi level it is lowest (0.003) at +0.55 eV.", "The remaining notes are on the crystal's structure and ground state.", "The magnetic order is undecided, since a rougher run with opposed spins, which are slight within the atomic spheres, ended near or below parallel spins and wasn't followed up.", "The moments vanish in a run with spin–orbit coupling, so the magnetic order that is given may exist only without it."]}, "run_times": {"this_property": ["Our DFT code, r²SCAN+rVV10 single point with density of states (10 atoms, 100 k-points, 700-point k-mesh for the density of states, spin-polarised): 2.3 min on 16 vCPUs (AMD EPYC)."]}}